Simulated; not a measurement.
{"formula": "Hf6C5", "space_group": "C2/m", "property": "orbital make-up of the electronic states", "method": {"name": "r²SCAN, with Löwdin's projections of the states", "program": "our DFT code", "known_error": "In our tests on 61 crystals, our DFT code and VASP agreed within 0.05 eV on a centre and 1 point on a share nine times in ten, but another choice of orbitals often changes a share by 10 to 60% of itself, and typically moves a centre by 0.1 eV, or by 0.3 for an early metal's d and 0.7 for a metal's p."}, "notes": ["Our DFT code projects the states on free atoms' orbitals, made orthogonal by Löwdin's method, and our own script averages over energy, so counts and shares are approximate.", "A shell's centre is the mean energy of the middle 80% of its filled states, over all its element's atoms, and its marks are the means around their 10% and 90% points. Its count includes its share of the bonds, so a formally empty shell has one too.", "Energies are from the Fermi level, and states are counted down to −17 eV. A shell may have gaps between its marks, so its centre is a mean and needn't be a level. Weight in a distant band can pull a mark far out, and the centre too.", "Densities of states are of both spins, and are converged to about 5%, except beside narrow peaks and in dips. Those at the Fermi level are averaged over about 0.1 eV, so beside a steep edge they take in its tail.", "The rest of the states lies in shells that aren't named, such as most elements' outer s, or in no orbital, as between the atoms. Most metals' empty p shells aren't projected on, so their neighbours' counts and shares take in part of that weight.", "These states are calculated without spin–orbit coupling, which would split Hf 5d."], "values": {"filled_shells": {"Hf 5d": {"electrons_per_atom": 2.8, "centre_eV": null, "lower_mark_eV": null, "upper_mark_eV": -0.9}, "C 2p": {"electrons_per_atom": 3.4, "centre_eV": -3.24, "lower_mark_eV": -5.2, "upper_mark_eV": -1.8}}, "states_at_the_fermi_level_per_eV_per_atom": 0.21, "mean_states_per_eV_per_atom_in_ranges_from_the_fermi_level": {"−1.5 to 0 eV": 0.25, "−0.3 to 0 eV": 0.19, "0 to 0.3 eV": 0.23, "0 to 1.5 eV": 0.25}, "shares_at_the_fermi_level_percent": {"Hf 5d": 78, "C 2p": 18, "the rest": 4}, "states_at_the_fermi_level_per_eV_per_atom_of_its_element": {"Hf 5d": 0.29, "C 2p": 0.082}}, "structure": {"cell": {"a": 5.69, "b": 9.835, "c": 5.692, "beta": 109.53}, "sites": [["Hf", "4i", 0.2396, 0, 0.7618], ["Hf", "8j", 0.2408, 0.1738, 0.2462], ["C", "2a", 0, 0, 0], ["C", "4g", 0, 0.3321, 0], ["C", "4h", 0, 0.1668, 0.5]], "relaxed_in": "r²SCAN", "starting_structure": "a calculated one, made by putting other elements into a structure from the Materials Project or the Crystallography Open Database and relaxing it with the learned potential PET-OMat"}, "ground_state": {"method": "r²SCAN", "program": "our DFT code", "energy_above_hull_meV_per_atom": 0, "magnetic_order": "none"}, "notes_on_the_results": {"notes": ["Part of Hf 5d lies far down, among the s bands, which pull its lower mark down to −9.7 eV, and can pull its centre too, which comes out at −3.53 eV, so neither is given as a value.", "Within 1.5 eV of the Fermi level the density of states, per eV and atom and averaged over about 0.1 eV, is highest (0.59) at −1.05 eV. It stays above half of that from −1.28 to −0.93 eV. Within 1.5 eV of the Fermi level it is lowest (0.13) at −1.45 eV."]}, "run_times": {"this_property": ["Our DFT code, r²SCAN single point with density of states (11 atoms, 448 k-points, 2,352-point k-mesh for the density of states): 44 s on 16 vCPUs (AMD EPYC)."]}}